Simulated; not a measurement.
{"material": "amorphous SiO₂/largely crystalline HfO₂ with an oxide layer of 75% Pm and 25% Eu", "family": "dipole layers between amorphous silica and largely crystalline hafnia", "design": {"dopant": "Eu", "codopant": "Pm", "share": 75}, "added_cations_1e14_per_cm2": {"Eu": 1.81, "Pm": 5.44}, "method": "Learned potentials made this structure. NEP89 quenched the two films, and PET-MAD relaxed them, and then, with every mass set to 25 u, melted the middle of the stack at 5000 K, held it at 3200 K for 4.5 ps, cooled it to 1400 K in 9 ps and then to 100 K, and relaxed it. r²SCAN in VASP at 420 eV (PAW, Γ point, dipole correction) then relaxed it for up to 12 steps, towards 0.12 eV/Å. Atoms tagged 0 stayed where the potentials put them, and those tagged 2 moved as one body. A threshold shift is the vacuum step of a blank, which is the same stack with a layer of HfO₂, less this stack's. The learned potential is poor for open 4f shells, so it melted Y in place of Eu, and only the DFT relaxation tells the two apart. There Eu is trivalent, with its 4f electrons held in the core, so their levels are left out of the gap. The learned potential is poor for open 4f shells, so it melted La in place of Pm, and only the DFT relaxation tells the two apart. There Pm is trivalent, with its 4f electrons held in the core, so their levels are left out of the gap. Our DFT code has no PAW file of Eu, Gd or Yb with 4f in the core, so VASP calculated these cells. The undoped ones are our DFT code's.", "check_against_measurements": "This method missed its check: for six elements, differences between mean shifts were 0.32 V off, where 0.25 was allowed and predicting no change gives 0.44. That supports a large change's direction, and not its size. The other quantities are unchecked. No measured shift was compared for Eu. No measured shift was compared for Pm.", "limits": "There is no silicon channel, gate metal or fixed charge, and the layer was put at the interface by hand. The potentials have no explicit long-range electrostatics. PET-MAD's energies favour large dipoles more than r²SCAN's do, so it probably exaggerates differences between layers. The slab's free faces can set its gap. The melt's height is fixed by an assumed volume for each oxide, which the added thickness mostly repeats.", "note": "This is one small glass. Its step scatters from glass to glass by 0.6 to 1.2 V, depending on the layer, so only the mean of many is a prediction. A state's shares are of its weight inside VASP's PAW spheres, and another division would give other shares.", "caution": "Some of these results are doubtful; see the notes after them.", "zero_of_the_shifts": "The blank only adds HfO₂ to HfO₂, which should shift nothing, yet its vacuum step lies 0.26 ± 0.05 V from that of the stack with no layer, for an unknown cause. So the zero of these shifts is unsure by about that much, and those from the blank were mostly more negative than the measured ones.", "threshold_shift_of_all_cells_V": {"mean": -0.5, "standard_error": 0.063, "cells": 128, "mean_from_the_stack_with_no_layer": -0.236}, "r2SCAN": {"vacuum_step_hafnia_less_silica_eV": -1.231, "slab_gap_eV": 4.208, "highest_filled_state_shares": {"Si": 0.01, "O": 0.98, "Hf": 0.0, "Pm": 0.01, "Eu": 0.0}, "lowest_empty_state_shares": {"Si": 0.0, "O": 0.15, "Hf": 0.85, "Pm": 0.0, "Eu": 0.0}, "threshold_shift_V": -0.601, "largest_force_left_eV_per_angstrom": 0.373, "dopants": {"Eu": {"effective_coordination_number": 4.68, "oxygen_bond_angstrom": 2.285, "share_of_its_oxygens_on_Si": 1.0, "share_of_its_oxygens_on_Hf": 0.22}, "Pm": {"effective_coordination_number": 5.42, "oxygen_bond_angstrom": 2.378, "share_of_its_oxygens_on_Si": 0.74, "share_of_its_oxygens_on_Hf": 0.44}}, "Si_O_Si_bridges": 37, "oxygens_on_one_Si": 24, "O_O_bonds": 0}, "structure_from_the_learned_potentials": {"cell_angstrom": [10.5, 10.5, 30.0], "elements": "Si O O O O Si O Si O O O O O O O O Si O O O O Si Si O Si Si Si Si O O O O O O O O O Si O O O Si Si O O O Si O Si Si Si Si O O Si O O O O O O O Si Si O O Si Si O Si O O Hf O O O Hf O O Hf O Hf Hf Hf O O O Hf Hf Hf O O O O O O O O O O O Hf O Hf Hf O O O Hf Hf O Hf O Hf O O O O O Hf Hf O O O O O Hf O O O O Hf Hf O Hf O O O O O O O Hf Hf O Pm O O O O Pm Pm O O Eu O Pm O Pm O O O Eu Pm", "tags": "11111001100110100000000001110111011111111100100110011011011010110000000121211111112121121212121212212222112111111121222221222111221221112222122211111111111111111111", "positions_angstrom": [[2.617, 10.241, 11.464], [6.51, 5.599, 9.615], [7.029, 9.882, 17.217], [1.514, 10.345, 10.288], [4.109, 10.458, 10.776], [8.188, 0.898, 7.121], [1.486, 5.811, 5.472], [0.113, 9.866, 14.587], [3.873, 9.725, 14.411], [5.612, 6.841, 7.468], [10.018, 4.666, 8.731], [7.047, 10.262, 12.631], [9.274, 6.011, 12.349], [2.063, 1.444, 8.092], [6.479, 1.21, 15.156], [3.98, 1.221, 6.143], [5.26, 0.381, 6.714], [0.76, 6.857, 7.787], [5.217, 0.581, 8.314], [10.128, 4.132, 6.225], [8.543, 2.496, 7.447], [6.962, 6.324, 8.267], [1.515, 7.2, 6.381], [6.756, 0.891, 6.309], [4.861, 9.972, 9.422], [8.531, 10.27, 12.096], [9.276, 2.398, 10.619], [0.652, 1.041, 16.469], [9.312, 0.175, 6.146], [1.632, 5.724, 10.081], [7.8, 3.817, 12.961], [2.379, 3.121, 14.103], [3.102, 7.544, 6.595], [8.732, 9.223, 10.785], [6.28, 1.978, 17.602], [0.657, 8.331, 14.502], [6.265, 9.422, 10.016], [2.978, 2.623, 12.71], [2.593, 1.044, 12.427], [10.342, 1.712, 9.538], [9.988, 4.085, 14.12], [9.304, 4.442, 12.664], [1.259, 4.335, 6.185], [4.125, 8.691, 8.729], [9.596, 9.735, 13.246], [7.865, 5.227, 7.401], [2.407, 1.551, 6.461], [3.338, 8.008, 16.164], [3.455, 9.618, 15.99], [0.943, 5.465, 8.608], [9.067, 4.085, 7.48], [7.741, 9.158, 9.432], [7.835, 2.892, 10.149], [0.387, 9.993, 8.011], [6.159, 0.617, 16.672], [0.406, 5.64, 16.379], [1.448, 0.438, 5.765], [9.087, 1.218, 11.745], [1.777, 5.966, 12.663], [7.754, 7.709, 8.7], [10.023, 3.589, 11.472], [8.077, 10.421, 8.466], [6.248, 5.841, 16.035], [2.545, 5.215, 11.423], [0.643, 8.482, 5.828], [5.111, 9.277, 6.389], [0.287, 9.986, 6.388], [4.492, 8.036, 7.273], [2.027, 2.975, 5.728], [0.948, 0.635, 9.012], [1.867, 4.512, 7.688], [4.093, 5.617, 11.596], [8.361, 9.671, 22.99], [8.582, 2.692, 20.879], [4.48, 9.664, 24.476], [3.232, 2.696, 20.868], [9.857, 0.893, 20.354], [5.718, 6.576, 14.704], [1.897, 2.401, 16.748], [1.919, 2.618, 18.887], [5.062, 5.62, 17.126], [4.568, 8.059, 20.371], [0.526, 0.91, 24.087], [1.976, 9.682, 18.842], [7.246, 0.922, 22.707], [8.625, 6.168, 20.738], [8.29, 0.904, 19.07], [5.778, 0.917, 24.1], [7.562, 6.102, 18.933], [3.118, 6.155, 22.996], [3.163, 0.91, 18.946], [1.671, 9.657, 24.514], [6.289, 4.659, 19.486], [4.48, 6.159, 24.478], [3.813, 6.14, 20.652], [1.672, 6.155, 24.515], [8.781, 7.902, 18.762], [6.925, 6.171, 24.528], [1.675, 2.656, 24.514], [0.682, 6.218, 20.616], [4.53, 4.415, 22.512], [0.528, 7.908, 24.091], [4.526, 0.912, 22.515], [0.527, 4.408, 24.09], [1.02, 3.924, 15.477], [3.296, 9.663, 20.913], [4.483, 2.667, 24.469], [6.667, 4.258, 15.685], [7.376, 2.785, 19.23], [10.153, 7.847, 20.345], [2.808, 5.005, 15.772], [4.434, 0.921, 20.459], [4.634, 2.564, 12.787], [10.172, 4.483, 20.318], [9.773, 0.922, 22.503], [10.04, 2.341, 16.137], [9.778, 7.916, 22.507], [4.53, 7.907, 22.518], [9.73, 9.671, 24.461], [5.777, 4.417, 24.102], [8.363, 6.171, 22.996], [0.556, 0.907, 18.272], [7.248, 7.919, 22.71], [6.926, 2.668, 24.522], [6.923, 9.669, 24.519], [8.613, 9.584, 20.856], [4.534, 4.243, 20.342], [8.729, 4.33, 18.789], [1.999, 0.907, 22.699], [9.732, 6.166, 24.469], [0.565, 2.523, 20.435], [8.361, 2.672, 22.991], [3.116, 9.658, 22.997], [0.821, 8.002, 18.416], [7.43, 9.461, 19.141], [3.456, 8.283, 18.781], [9.775, 4.419, 22.506], [2.004, 7.906, 22.706], [7.248, 4.424, 22.712], [2.0, 4.407, 22.701], [9.96, 10.082, 16.109], [9.734, 2.667, 24.463], [5.779, 7.915, 24.105], [3.116, 2.659, 22.992], [0.989, 0.719, 14.736], [3.57, 7.115, 13.997], [2.498, 3.565, 11.465], [0.619, 9.734, 20.381], [2.074, 10.174, 16.744], [5.775, 2.43, 20.4], [4.37, 3.436, 16.287], [0.271, 7.631, 12.071], [6.317, 7.593, 19.508], [4.598, 0.122, 16.669], [8.165, 2.903, 14.986], [3.622, 3.837, 18.565], [2.557, 6.219, 17.805], [1.043, 4.406, 18.804], [9.821, 7.561, 16.524], [5.745, 9.951, 20.093], [7.571, 6.445, 16.853], [2.427, 8.825, 12.158], [5.243, 0.519, 13.341], [6.151, 4.192, 11.226]]}, "structure_after_r2SCAN": {"cell_angstrom": [10.5, 10.5, 30.0], "elements": "Si O O O O Si O Si O O O O O O O O Si O O O O Si Si O Si Si Si Si O O O O O O O O O Si O O O Si Si O O O Si O Si Si Si Si O O Si O O O O O O O Si Si O O Si Si O Si O O Hf O O O Hf O O Hf O Hf Hf Hf O O O Hf Hf Hf O O O O O O O O O O O Hf O Hf Hf O O O Hf Hf O Hf O Hf O O O O O Hf Hf O O O O O Hf O O O O Hf Hf O Hf O O O O O O O Hf Hf O Pm O O O O Pm Pm O O Eu O Pm O Pm O O O Eu Pm", "tags": "11111001100110100000000001110111011111111100100110011011011010110000000121211111112121121212121212212222112111111121222221222111221221112222122211111111111111111111", "positions_angstrom": [[2.601, 10.155, 11.423], [6.536, 5.581, 9.613], [7.056, 9.711, 16.824], [1.512, 10.336, 10.266], [4.107, 10.415, 10.768], [8.188, 0.898, 7.121], [1.486, 5.811, 5.472], [0.236, 9.681, 14.385], [3.951, 9.331, 14.183], [5.612, 6.841, 7.468], [10.018, 4.666, 8.731], [7.245, 10.115, 12.672], [9.398, 6.027, 12.386], [2.063, 1.444, 8.092], [6.274, 1.056, 14.906], [3.98, 1.221, 6.143], [5.26, 0.381, 6.714], [0.76, 6.857, 7.787], [5.217, 0.581, 8.314], [10.128, 4.132, 6.225], [8.543, 2.496, 7.447], [6.962, 6.324, 8.267], [1.515, 7.2, 6.381], [6.756, 0.891, 6.309], [4.861, 9.972, 9.422], [8.672, 10.198, 12.013], [9.245, 2.359, 10.601], [0.763, 0.87, 16.207], [9.312, 0.175, 6.146], [1.653, 5.712, 10.075], [7.862, 3.855, 12.791], [2.653, 3.033, 13.994], [3.102, 7.544, 6.595], [8.818, 9.223, 10.676], [6.103, 1.726, 17.365], [0.738, 8.131, 14.307], [6.276, 9.437, 10.026], [3.093, 2.526, 12.545], [2.637, 0.949, 12.394], [10.298, 1.658, 9.527], [10.136, 3.866, 13.901], [9.383, 4.442, 12.554], [1.259, 4.335, 6.185], [4.125, 8.691, 8.729], [9.842, 9.582, 12.98], [7.865, 5.227, 7.401], [2.407, 1.551, 6.461], [3.336, 7.66, 15.957], [3.469, 9.265, 15.75], [0.943, 5.465, 8.608], [9.067, 4.085, 7.48], [7.75, 9.155, 9.409], [7.764, 2.742, 10.15], [0.387, 9.993, 8.011], [6.057, 0.392, 16.395], [0.58, 5.499, 16.07], [1.448, 0.438, 5.765], [9.129, 1.232, 11.827], [1.842, 5.836, 12.638], [7.754, 7.709, 8.7], [10.013, 3.622, 11.294], [8.077, 10.421, 8.466], [6.587, 5.459, 15.6], [2.572, 5.098, 11.37], [0.643, 8.482, 5.828], [5.111, 9.277, 6.389], [0.287, 9.986, 6.388], [4.492, 8.036, 7.273], [2.027, 2.975, 5.728], [0.948, 0.635, 9.012], [1.867, 4.512, 7.688], [4.135, 5.432, 11.557], [8.314, 9.419, 22.545], [8.562, 2.464, 20.464], [4.433, 9.412, 24.031], [3.206, 2.465, 20.436], [9.848, 0.657, 19.918], [5.806, 6.105, 14.361], [2.014, 2.176, 16.473], [1.956, 2.406, 18.602], [5.732, 5.371, 17.003], [4.574, 7.812, 19.958], [0.479, 0.657, 23.642], [1.971, 9.427, 18.551], [7.199, 0.67, 22.261], [8.565, 5.922, 20.248], [8.262, 0.679, 18.681], [5.73, 0.665, 23.655], [7.403, 5.83, 18.328], [3.071, 5.903, 22.55], [3.133, 0.664, 18.589], [1.624, 9.405, 24.069], [6.359, 4.422, 19.341], [4.433, 5.906, 24.032], [3.785, 5.9, 20.245], [1.626, 5.902, 24.069], [8.715, 7.635, 18.286], [6.878, 5.918, 24.083], [1.628, 2.404, 24.068], [0.617, 5.952, 20.152], [4.483, 4.162, 22.067], [0.481, 7.655, 23.646], [4.479, 0.66, 22.07], [0.48, 4.155, 23.645], [1.133, 3.765, 15.275], [3.269, 9.42, 20.489], [4.436, 2.414, 24.024], [6.801, 3.832, 15.351], [7.334, 2.553, 18.881], [10.05, 7.562, 19.908], [3.009, 4.9, 15.631], [4.443, 0.675, 20.042], [4.736, 2.429, 12.446], [10.069, 4.253, 19.865], [9.726, 0.669, 22.058], [10.167, 2.172, 15.858], [9.73, 7.664, 22.062], [4.483, 7.654, 22.073], [9.683, 9.418, 24.016], [5.73, 4.165, 23.657], [8.316, 5.918, 22.55], [0.586, 0.708, 17.968], [7.201, 7.666, 22.265], [6.879, 2.416, 24.077], [6.876, 9.416, 24.074], [8.558, 9.325, 20.423], [4.561, 4.024, 19.97], [8.644, 4.07, 18.32], [1.952, 0.655, 22.254], [9.685, 5.913, 24.024], [0.516, 2.308, 20.056], [8.314, 2.419, 22.546], [3.069, 9.406, 22.552], [0.776, 7.761, 18.064], [7.412, 9.192, 18.722], [3.374, 7.967, 18.458], [9.728, 4.167, 22.061], [1.957, 7.654, 22.26], [7.201, 4.172, 22.266], [1.953, 4.154, 22.255], [9.982, 9.904, 15.828], [9.687, 2.415, 24.018], [5.732, 7.662, 23.659], [3.069, 2.406, 22.547], [1.112, 0.532, 14.508], [3.652, 6.72, 13.942], [2.447, 3.454, 11.372], [0.546, 9.475, 20.0], [2.084, 9.872, 16.463], [5.743, 2.187, 20.054], [4.48, 3.306, 16.05], [0.425, 7.538, 12.018], [6.301, 7.367, 19.07], [4.566, -0.242, 16.466], [8.281, 2.443, 14.554], [3.645, 3.704, 18.188], [2.396, 5.971, 17.609], [0.998, 4.136, 18.382], [9.927, 7.379, 16.218], [5.706, 9.693, 19.644], [7.926, 6.172, 16.225], [2.443, 8.7, 12.013], [5.239, 0.255, 13.052], [6.203, 4.134, 11.191]]}, "notes_on_the_results": {"known_limit": "Where our DFT code holds a lanthanide's 4f shell in the core, it uses pslibrary's PAW files with an added f projector. That projector was set by agreement with VASP, so a repeat in VASP isn't wholly independent. "}, "run_times": ["melt and quench of 2 cells with the learned potential PET-MAD, 64 runs (164 atoms): 1,916 to 7,999 s each on 4 vCPUs (AMD EPYC, Intel Xeon).", "r²SCAN relaxation in VASP, 128 runs (164 atoms): 861 to 7,116 s each on 16 vCPUs (AMD EPYC, Intel Xeon).", "HSE06 single point in VASP, 4 runs (164 atoms): 1,146 to 2,007 s each on 16 vCPUs (AMD EPYC)."]}